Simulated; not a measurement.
{"film": "amorphous InGaZnO₄", "defect": "none", "method": "Plane-wave PAW DFT in VASP 6.6.1, with the potentials In_d, Ga_d_GW, Zn, O and H, at 450 eV, in a periodic amorphous cell of about 72 metal atoms, made self-consistent at the one k-point (¼, ¼, ¼). Each run begins with a rough one in PBEsol, which in a charged cell gives a BRMIX warning, as it starts from neutral atoms. Every run is a single point at a structure that r²SCAN relaxed in our DFT code, in a cell that a learned potential had quenched. r²SCAN and LAK are meta-GGAs, and HSE06 is a screened hybrid. A shift is a core electron's binding energy, as XPS sees it, less its element's mean in the perfect cell. An initial-state shift has no hole, and is that of the depth of r²SCAN's 1s level, for the metals too. A shift with the hole comes from the cost in total energy of taking an electron from one atom's O 1s, In 3d, Ga 2p or Zn 2p shell and out of the cell, while the valence electrons relax, without spin, and the atoms and the other core electrons are held. That cost less the 1s level's depth is set against its mean over eight O, or two atoms of that metal, drawn at random from the perfect cell, and the difference is added to the initial-state shift. So a cell's drawn atoms of one element have the same mean shift in every method, and the methods' agreement on the metals is partly by construction. The crystals were relaxed in r²SCAN in VASP, and then run likewise. In, Ga and Zn count as bonded to O within 2.65, 2.35 and 2.5 Å, and to H within 2.45, 2.2 and 2.25, and H to O within 1.3.", "film's_making": "The film is modelled by 8 cubic, periodic and stoichiometric cells of 168 atoms, with no surface and no hydrogen of their own. A learned potential cooled each from a melt, at 10 K/ps from 1,900 to 700 K, at no pressure. r²SCAN relaxed the cells to zero pressure, though a cube keeps a shear stress of about 1 GPa, and aged them: it put a vacancy (neutral, and +2) or a proton at each O, or a hydride beside each metal atom, relaxed, undid that and relaxed again, and kept any form that was over 0.04 eV lower with no O–O or metal–metal bond. A wider search can still find lower ones. A sputtered or ALD film isn't made so, and its structure may differ.", "known_errors": "An initial-state shift can have the wrong sign beside a defect: in our first 450 or so defects, r²SCAN's hole added 0.4 to 1.0 eV at a hydroxyl, and took 0.3 to 1.0 eV from a metal with trapped electrons, 0.2 ± 0.1 from a hydride's metal and 0.1 ± 0.2 from an O beside a vacancy. Beside a charged defect that was alone, with no free carriers, the shifts would be roughly 0.2 eV higher for each positive charge and lower for each negative one, which can be 100% of them, and that isn't added. The few drawn atoms leave the zero of the shifts with a hole unsure by about 0.04 eV, or 8% of a shift of 0.5 eV. In five defects' cells, a cutoff of 600 eV or four k-points moved r²SCAN's shifts by at most 0.01 eV, or 2% of their mean size. Between gases, such shifts were within about 5% of those of PySCF with all electrons, though each metal had only two or three gases. No larger cell was tried, and no second code has repeated a film.", "lab_check": "Against hydroxyls' measured O 1s shifts in eight crystalline hydroxides and oxyhydroxides, r²SCAN's were 14% (0.16 eV) off on average, mostly too small, which passes our bar of 25%. LAK's and HSE06's were 12% off. In amorphous InGaZnO₄, ZnGa₂O₄ and ZnAl₂O₄, seven separations of O 1s from a metal's line, less the same in that metal's own oxide, were 92% (0.23 eV) off in r²SCAN, which misses that bar, though the sources themselves scatter by 0.1 to 0.3 eV. The shifts of metal–metal bonds in GaSe and InSe had the right sign and were 33% too small, but are too few for a test. No shift at a vacancy or a hydride was checked.", "summary_of": "XPS shifts", "density_g/cm³": 5.84, "cells": 8, "the Ga 2p shift of an atom drawn at random, with the hole, in eV": {"values": 16, "mean": {"r²SCAN": 0.06, "LAK": 0.06, "HSE06": 0.06}, "standard_deviation": {"r²SCAN": 0.25, "LAK": 0.26, "HSE06": 0.26}, "least": {"r²SCAN": -0.27, "LAK": -0.28, "HSE06": -0.28}, "most": {"r²SCAN": 0.65, "LAK": 0.64, "HSE06": 0.67}, "mean_by_the_atom's_neighbours,_or_for_a_hydroxyl's_H_by_its_O's": {"4 O (8 values)": {"r²SCAN": 0.08, "LAK": 0.06, "HSE06": 0.09}, "5 O (7 values)": {"r²SCAN": 0.02, "LAK": 0.04, "HSE06": 0.01}}}, "the In 3d shift of an atom drawn at random, with the hole, in eV": {"values": 16, "mean": {"r²SCAN": -0.02, "LAK": -0.02, "HSE06": -0.02}, "standard_deviation": {"r²SCAN": 0.29, "LAK": 0.31, "HSE06": 0.31}, "least": {"r²SCAN": -0.37, "LAK": -0.39, "HSE06": -0.38}, "most": {"r²SCAN": 0.58, "LAK": 0.61, "HSE06": 0.61}, "mean_by_the_atom's_neighbours,_or_for_a_hydroxyl's_H_by_its_O's": {"5 O (10 values)": {"r²SCAN": -0.06, "LAK": -0.06, "HSE06": -0.06}, "6 O (6 values)": {"r²SCAN": 0.03, "LAK": 0.03, "HSE06": 0.03}}}, "the O 1s shift of an atom drawn at random, with the hole, in eV": {"values": 64, "mean": {"r²SCAN": 0.02, "LAK": 0.02, "HSE06": 0.02}, "standard_deviation": {"r²SCAN": 0.45, "LAK": 0.46, "HSE06": 0.47}, "least": {"r²SCAN": -0.95, "LAK": -0.94, "HSE06": -0.98}, "most": {"r²SCAN": 1.08, "LAK": 1.1, "HSE06": 1.12}, "mean_by_the_atom's_neighbours,_or_for_a_hydroxyl's_H_by_its_O's": {"Ga2Zn (5 values)": {"r²SCAN": 0.38, "LAK": 0.39, "HSE06": 0.38}, "In2GaZn (6 values)": {"r²SCAN": -0.03, "LAK": -0.03, "HSE06": -0.03}, "In2Zn2 (3 values)": {"r²SCAN": -0.37, "LAK": -0.39, "HSE06": -0.39}, "In3Ga (3 values)": {"r²SCAN": -0.01, "LAK": -0.01, "HSE06": 0.0}, "In3Zn (5 values)": {"r²SCAN": -0.13, "LAK": -0.13, "HSE06": -0.11}, "InGa2 (5 values)": {"r²SCAN": 0.3, "LAK": 0.33, "HSE06": 0.32}, "InGa2Zn (3 values)": {"r²SCAN": 0.42, "LAK": 0.43, "HSE06": 0.43}, "InGaZn (11 values)": {"r²SCAN": -0.21, "LAK": -0.21, "HSE06": -0.22}, "InGaZn2 (7 values)": {"r²SCAN": 0.03, "LAK": 0.02, "HSE06": 0.02}}}, "the Zn 2p shift of an atom drawn at random, with the hole, in eV": {"values": 16, "mean": {"r²SCAN": -0.09, "LAK": -0.09, "HSE06": -0.09}, "standard_deviation": {"r²SCAN": 0.32, "LAK": 0.34, "HSE06": 0.33}, "least": {"r²SCAN": -0.52, "LAK": -0.55, "HSE06": -0.53}, "most": {"r²SCAN": 0.63, "LAK": 0.65, "HSE06": 0.63}, "mean_by_the_atom's_neighbours,_or_for_a_hydroxyl's_H_by_its_O's": {"4 O (10 values)": {"r²SCAN": -0.08, "LAK": -0.1, "HSE06": -0.08}, "5 O (5 values)": {"r²SCAN": -0.08, "LAK": -0.06, "HSE06": -0.08}}}, "the binding energy of O 1s less Ga 2p's, less the same in crystalline β-Ga₂O₃, in eV": {"values": 8, "mean": {"r²SCAN": -0.25, "LAK": -0.24, "HSE06": -0.25}, "standard_deviation": {"r²SCAN": 0.09, "LAK": 0.09, "HSE06": 0.09}, "least": {"r²SCAN": -0.45, "LAK": -0.43, "HSE06": -0.46}, "most": {"r²SCAN": -0.17, "LAK": -0.14, "HSE06": -0.16}}, "the binding energy of O 1s less In 3d's, less the same in crystalline In₂O₃, in eV": {"values": 8, "mean": {"r²SCAN": 0.14, "LAK": 0.14, "HSE06": 0.11}, "standard_deviation": {"r²SCAN": 0.07, "LAK": 0.08, "HSE06": 0.07}, "least": {"r²SCAN": 0.0, "LAK": -0.01, "HSE06": -0.02}, "most": {"r²SCAN": 0.22, "LAK": 0.26, "HSE06": 0.2}}, "the binding energy of O 1s less Zn 2p's, less the same in crystalline ZnO, in eV": {"values": 8, "mean": {"r²SCAN": -0.35, "LAK": -0.33, "HSE06": -0.31}, "standard_deviation": {"r²SCAN": 0.1, "LAK": 0.1, "HSE06": 0.1}, "least": {"r²SCAN": -0.53, "LAK": -0.51, "HSE06": -0.49}, "most": {"r²SCAN": -0.26, "LAK": -0.23, "HSE06": -0.19}}}